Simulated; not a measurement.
{"formula": "SrRh6Se8", "space_group": "R-3", "property": "plasma frequency and Fermi velocity", "method": {"name": "r²SCAN", "program": "The DFT code and BoltzTraP2 26.3.1", "known_error": "In our tests on 28 metals, its plasma frequencies missed the measured ones by 13% in the median and were mostly too high, most of all in the magnets Fe and FeSn, at 1.7 and 2.6 times the measured."}, "notes": ["BoltzTraP2 interpolated the bands from 342 irreducible k-points. The sums over the Fermi surface are at 300 K, without spin–orbit coupling. The plasma frequency is Drude's, unscreened. All electrons are taken to have one mean free path λ, which isn't calculated. Correlations that make electrons heavier are left out."], "values": {"plasma_frequency_eV": 1.5, "rms_fermi_velocity_1e5_m_per_s": 2.1, "resistivity_times_mean_free_path_1e-16_ohm_m2": 49.4, "lowest_plasma_frequency_eV": 1.19, "highest_plasma_frequency_eV": 1.63, "resistivity_times_mean_free_path_along_best_axis_1e-16_ohm_m2": 43.9, "resistivity_times_mean_free_path_along_worst_axis_1e-16_ohm_m2": 66.1}, "structure": {"cell": {"a": 9.468, "c": 11.831}, "sites": [["Sr", "3a", 0, 0, 0], ["Rh", "18f", 0.0197, 0.199, 0.3879], ["Se", "6c", 0, 0, 0.2515], ["Se", "18f", 0.0129, 0.388, 0.2467]], "relaxed_in": "r²SCAN", "starting_structure": "a calculated one from the Alexandria database"}, "ground_state": {"method": "r²SCAN", "program": "dft", "energy_above_hull_meV_per_atom": 103, "magnetic_order": "none"}, "notes_on_the_results": {"notes": ["The plasma frequency is 1.63 eV in the ab plane and 1.19 along c, with a root mean square of 1.50. On their own k-mesh, these sums have 0.40 states per eV and atom at the Fermi level.", "The resistivity times λ is 43.9 × 10⁻¹⁶ Ω m² in the ab plane and 66.1 along c, with a harmonic mean of 49.4."]}, "run_times": {"this_property": ["r²SCAN single point with band energies, 5 runs (15 atoms, 175 k-points): from 20 s (bands at 46 k-points) to 81 s (bands at 320 k-points) on 16 vCPUs (Intel Xeon), summing to 4.2 min.", "BoltzTraP2, band interpolation and Boltzmann transport, 3 runs (15 atoms, 5 bands): from 2 s (120 irreducible k-points) to 3 s (342 irreducible k-points) on 4 vCPUs (Intel Xeon), summing to 8 s.", "Together these used 68 vCPU-minutes."]}}